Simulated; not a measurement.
{"formula": "ZnMnGe2O6", "space_group": "P2_1/c", "property": "Bader charges", "method": {"name": "r²SCAN+U (U = 1.7 eV on Mn), with Bader's analysis of the density", "program": "our DFT code", "known_error": "In our tests on over 100 crystals, our DFT code's and VASP's mean charges of an element differed by 0.01 e in the median, and by about 0.3 e at most, in perchlorates, where our DFT code's match a calculation with all the electrons."}, "notes": ["Sites are numbered by element in the order of the structure's list, and are given only where an element's atoms differ by 0.05 e or more.", "A Bader charge is not an oxidation state: in a salt it's usually smaller, and in an alloy it also counts how the atoms share the space.", "Our own script averages the atoms' charges, and gives any maximum of the density on a bond between two like atoms of a non-metal or metalloid to those atoms.", "The remaining notes are on the crystal's structure and ground state.", "In our tests on oxides of divalent Mn or Ni, the gap in r²SCAN with a U was mostly too narrow, by up to 1.8 eV.", "r²SCAN+U can choose the wrong magnetic order, or give one to a crystal that really has none."], "values": {"mean_charges_e": {"Zn": 1.38, "Mn": 1.58, "Ge": 2.48, "O": -1.32}, "charges_of_unlike_sites_e": {"O1": -1.3, "O2": -1.35, "O3": -1.31, "O4": -1.34, "O5": -1.31, "O6": -1.31}, "mean_basin_volumes_Å3": {"Zn": 10.0, "Mn": 9.9, "Ge": 7.9, "O": 14.4}}, "structure": {"cell": {"a": 9.685, "b": 9.398, "c": 5.49, "beta": 102.55}, "sites": [["Zn", "4e", 0.2474, -0.0061, 0.4672], ["Mn", "4e", 0.2464, 0.6502, 0.472], ["Ge", "4e", 0.0594, 0.166, 0.8067], ["Ge", "4e", 0.4498, 0.1612, 0.2588], ["O", "4e", 0.1091, 0.187, 0.1381], ["O", "4e", 0.1261, 0.6625, 0.7622], ["O", "4e", 0.1436, 0.0163, 0.7284], ["O", "4e", 0.3662, 0.6653, 0.1861], ["O", "4e", 0.3724, 0.5057, 0.7268], ["O", "4e", 0.3787, 0.2228, 0.5112]], "relaxed_in": "r²SCAN+U (U = 1.7 eV on Mn)", "starting_structure": "a calculated one from the Materials Project"}, "ground_state": {"method": "r²SCAN+U", "program": "our DFT code", "energy_above_hull_meV_per_atom": 22, "magnetic_order": "antiferromagnetic"}, "run_times": {"this_property": ["Our DFT code, r²SCAN+U single point with Bader charges (40 atoms, 84 k-points, spin-polarised): 3.7 min on 16 vCPUs (Intel Xeon)."]}}